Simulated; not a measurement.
{"material": "amorphous SiO₂/largely crystalline HfO₂ with an oxide layer of Ba, at 3.6×10¹⁴ cations/cm²", "family": "thinner and thicker dipole layers between amorphous silica and largely crystalline hafnia", "design": {"dopant": "Ba", "codopant": null, "share": 50, "cations": 4}, "added_cations_1e14_per_cm2": {"Ba": 3.63}, "method": "Learned potentials made this structure. NEP89 quenched the two films, and PET-MAD relaxed them, and then, with every mass set to 25 u, melted the middle of the stack at 5000 K, held it at 3200 K for 4.5 ps, cooled it to 1400 K in 9 ps and then to 100 K, and relaxed it. r²SCAN at 500 eV (PAW, Γ point, dipole correction) then relaxed it for up to 12 steps, towards 0.12 eV/Å. Atoms tagged 0 stayed where the potentials put them, and those tagged 2 moved as one body. The undoped stacks' and crystalline oxides' values were calculated beforehand in the DFT code, with the same PAW files. A threshold shift is the vacuum step of a blank, which is the same stack with a layer of HfO₂, less this stack's. The blank's layer has as many cations as this one. What HSE06 adds to the blank is taken from a blank with eight. No cell was tested for whether bonds still join the silica to the hafnia.", "check_against_measurements": "At this dose the method failed its check. With La, Al and Y, mean shifts from the blank were 0.165 V off, where predicting no shift gives 0.166, though the three came out in the measured order. From the stack with no layer, which wasn't the check's zero, they were 0.05 V off. The measured values were interpolated or scaled from other doses, and the other elements and quantities are unchecked at this one. No measured shift was compared for Ba.", "limits": "There is no silicon channel, gate metal or fixed charge, and the layer was put at the interface by hand. The potentials have no explicit long-range electrostatics. PET-MAD's energies favour large dipoles more than r²SCAN's do, so it probably exaggerates differences between layers. The slab's free faces can set its gap. The melt's height is fixed by an assumed volume for each oxide, which the added thickness mostly repeats.", "note": "This is one small glass. Its step scatters from glass to glass by 0.6 to 1.2 V, depending on the layer, so only the mean of many is a prediction. A state's shares are as the DFT code divides it among the atoms, and another division would give other shares.", "zero_of_the_shifts": "The blank only adds HfO₂ to HfO₂, which should shift nothing, yet its vacuum step lies 0.21 ± 0.05 V from that of the stack with no layer, for an unknown cause. So the zero of these shifts is unsure by about that much, and those from the blank were mostly more negative than the measured ones.", "threshold_shift_of_all_cells_V": {"mean": -0.871, "standard_error": 0.087, "cells": 127, "mean_from_the_stack_with_no_layer": -0.658}, "r2SCAN": {"vacuum_step_hafnia_less_silica_eV": 0.306, "slab_gap_eV": 3.373, "highest_filled_state_shares": {"O": 0.95, "Si": 0.0, "Hf": 0.05, "Ba": 0.0}, "lowest_empty_state_shares": {"O": 0.6, "Si": 0.37, "Hf": 0.01, "Ba": 0.02}, "threshold_shift_V": -1.944, "largest_force_left_eV_per_angstrom": 0.064, "dopants": {"Ba": {"effective_coordination_number": 4.93, "oxygen_bond_angstrom": 2.654, "share_of_its_oxygens_on_Si": 0.33, "share_of_its_oxygens_on_Hf": 0.9}}, "Si_O_Si_bridges": 42, "oxygens_on_one_Si": 11, "O_O_bonds": 0}, "HSE06_on_that_structure": {"vacuum_step_hafnia_less_silica_eV": 0.273, "slab_gap_eV": 4.4}, "structure_from_the_learned_potentials": {"cell_angstrom": [10.5, 10.5, 28.0], "elements": "O O Si O Si O Si O O O O Si O Si O O Si O O O O O O Si O O O O Si O O O Si Si Si O O Si O O Si O Si O O Si Si O O Si O Si Si O Si Si O O O O O O O O O O O Si O O Si Si O O Hf Hf O O O Hf Hf O O O O Hf Hf O Hf O Hf Hf O O O O O O O Hf Hf O O O O O O O O O Hf Hf O O O Hf Hf O O Hf O Hf O O O O Hf O Hf Hf O Hf Hf O O O O O Hf O Hf O O O Ba Ba Ba O O O O Ba", "tags": "00001100111011010101000000110000100001011011001110101111010001100100101011122122111212212221211121221111211112211212122221222111222112221212122111111111", "positions_angstrom": [[2.664, 7.051, 7.381], [5.564, 3.476, 7.852], [6.219, 0.589, 6.882], [2.446, 10.055, 8.792], [4.092, 4.079, 11.667], [8.223, 0.84, 10.599], [6.163, 3.412, 6.352], [1.375, 8.033, 5.348], [9.609, 10.171, 12.534], [6.681, 6.579, 9.963], [0.217, 7.914, 11.886], [8.824, 4.387, 7.17], [4.672, 5.573, 11.512], [7.036, 9.69, 16.593], [7.292, 1.156, 7.994], [0.54, 5.465, 10.784], [5.41, 6.345, 5.858], [4.144, 7.25, 9.662], [6.736, 7.254, 5.549], [0.35, 9.94, 10.233], [0.376, 8.959, 7.6], [8.032, 5.595, 7.85], [9.531, 3.603, 8.41], [0.558, 3.048, 8.432], [3.46, 4.846, 8.431], [6.916, 9.828, 6.148], [4.689, 3.539, 13.024], [1.028, 5.206, 16.739], [0.179, 8.973, 6.001], [4.008, 6.889, 5.164], [3.392, 2.081, 8.452], [5.607, 4.732, 5.534], [0.966, 3.995, 11.246], [7.649, 8.38, 6.34], [3.836, 6.4, 8.308], [9.908, 4.815, 6.029], [5.872, 1.86, 5.885], [0.431, 9.55, 11.86], [5.21, 6.528, 7.457], [1.318, 7.662, 9.592], [9.302, 3.054, 13.515], [7.77, 8.082, 7.95], [5.295, 6.84, 10.777], [9.236, 7.022, 9.821], [9.162, 8.438, 5.702], [3.307, 0.58, 7.83], [7.916, 6.8, 8.931], [1.76, 10.055, 12.573], [8.281, 4.246, 13.855], [0.934, 4.253, 5.924], [2.459, 4.074, 11.839], [4.21, 3.451, 8.716], [7.028, 0.979, 9.58], [6.935, 10.017, 12.616], [1.089, 9.168, 9.018], [8.206, 0.404, 12.262], [0.987, 2.714, 5.302], [4.521, 3.34, 10.298], [1.383, 4.032, 7.453], [1.86, 5.415, 5.29], [4.829, 0.07, 7.578], [1.032, 2.999, 9.96], [7.664, 3.686, 17.063], [2.594, 0.757, 6.375], [7.766, 3.491, 6.37], [8.376, 1.82, 13.04], [0.278, 0.039, 5.495], [2.464, 6.873, 5.761], [5.427, 7.961, 11.914], [0.528, 1.597, 7.684], [0.176, 7.0, 10.564], [1.073, 1.298, 6.154], [2.695, 6.025, 14.576], [10.276, 2.893, 14.814], [0.972, 5.052, 18.726], [2.462, 8.691, 22.415], [0.992, 8.694, 21.022], [6.199, 9.356, 15.22], [8.963, 8.702, 20.814], [2.464, 1.69, 22.414], [2.579, 6.953, 16.386], [10.299, 10.149, 19.158], [5.936, 6.158, 14.506], [1.316, 10.443, 22.836], [2.67, 3.426, 14.878], [2.463, 5.188, 22.412], [10.38, 3.441, 21.299], [4.075, 5.444, 16.708], [7.717, 5.193, 22.399], [3.761, 6.94, 22.785], [5.126, 6.942, 21.309], [3.013, 1.424, 18.669], [3.76, 10.441, 22.79], [3.734, 8.476, 16.642], [6.318, 8.848, 17.775], [2.51, 6.706, 18.476], [8.963, 1.692, 20.817], [1.495, 1.443, 17.469], [0.995, 5.19, 21.016], [5.124, 10.442, 21.312], [4.091, 5.15, 18.671], [8.368, 7.832, 13.867], [4.852, 0.108, 19.225], [5.105, 6.9, 19.198], [3.709, 8.696, 20.829], [5.585, 0.876, 10.067], [5.668, 3.558, 15.597], [5.319, 3.548, 18.969], [4.155, 1.676, 17.099], [6.238, 8.693, 21.016], [5.127, 3.441, 21.309], [7.333, 4.861, 15.44], [10.297, 3.627, 19.205], [6.241, 1.69, 21.022], [8.367, 6.321, 16.367], [10.382, 6.942, 21.298], [4.405, 8.794, 18.538], [9.014, 6.945, 22.767], [6.57, 10.44, 22.834], [7.716, 8.693, 22.401], [8.966, 5.194, 20.814], [9.538, 7.578, 15.439], [1.316, 3.442, 22.836], [9.012, 10.445, 22.777], [3.712, 1.689, 20.828], [10.474, 6.903, 19.172], [0.905, 8.71, 18.611], [2.575, 3.807, 18.826], [7.718, 1.691, 22.405], [10.378, 10.445, 21.302], [3.761, 3.437, 22.785], [6.523, 8.158, 13.722], [1.023, 4.578, 14.899], [6.241, 5.193, 21.015], [6.571, 3.445, 22.83], [1.319, 6.939, 22.83], [0.03, 6.202, 14.414], [9.011, 3.443, 22.77], [4.24, 4.666, 14.685], [3.712, 5.188, 20.829], [5.997, 2.505, 17.293], [0.994, 1.693, 21.02], [6.572, 6.944, 22.829], [8.588, 9.194, 16.457], [4.005, 10.071, 11.392], [2.399, 0.916, 15.257], [9.501, 1.687, 17.8], [2.545, 9.813, 18.66], [7.006, 0.803, 16.939], [10.418, 3.479, 12.358], [0.803, 8.15, 16.601], [7.792, 6.951, 18.843]]}, "structure_after_r2SCAN": {"cell_angstrom": [10.5, 10.5, 28.0], "elements": "O O Si O Si O Si O O O O Si O Si O O Si O O O O O O Si O O O O Si O O O Si Si Si O O Si O O Si O Si O O Si Si O O Si O Si Si O Si Si O O O O O O O O O O O Si O O Si Si O O Hf Hf O O O Hf Hf O O O O Hf Hf O Hf O Hf Hf O O O O O O O Hf Hf O O O O O O O O O Hf Hf O O O Hf Hf O O Hf O Hf O O O O Hf O Hf Hf O Hf Hf O O O O O Hf O Hf O O O Ba Ba Ba O O O O Ba", "tags": "00001100111011010101000000110000100001011011001110101111010001100100101011122122111212212221211121221111211112211212122221222111222112221212122111111111", "positions_angstrom": [[2.664, 7.051, 7.381], [5.564, 3.476, 7.852], [6.219, 0.589, 6.882], [2.446, 10.055, 8.792], [4.162, 4.102, 11.624], [8.333, 0.687, 10.538], [6.163, 3.412, 6.352], [1.375, 8.033, 5.348], [9.82, 10.178, 12.566], [6.659, 6.637, 9.954], [0.332, 7.89, 11.884], [8.824, 4.387, 7.17], [4.78, 5.582, 11.545], [6.98, 9.546, 16.477], [7.292, 1.156, 7.994], [0.498, 5.442, 10.748], [5.41, 6.345, 5.858], [4.105, 7.209, 9.671], [6.736, 7.254, 5.549], [0.39, 9.896, 10.234], [0.376, 8.959, 7.6], [8.032, 5.595, 7.85], [9.531, 3.603, 8.41], [0.558, 3.048, 8.432], [3.46, 4.846, 8.431], [6.916, 9.828, 6.148], [4.715, 3.407, 12.933], [1.024, 5.017, 16.665], [0.179, 8.973, 6.001], [4.008, 6.889, 5.164], [3.392, 2.081, 8.452], [5.607, 4.732, 5.534], [1.013, 4.014, 11.227], [7.649, 8.38, 6.34], [3.836, 6.4, 8.308], [9.908, 4.815, 6.029], [5.872, 1.86, 5.885], [0.619, 9.52, 11.842], [5.21, 6.528, 7.457], [1.299, 7.612, 9.531], [9.393, 2.952, 13.5], [7.77, 8.082, 7.95], [5.269, 6.91, 10.78], [9.216, 7.036, 9.854], [9.162, 8.438, 5.702], [3.307, 0.58, 7.83], [7.912, 6.807, 8.943], [1.978, 10.016, 12.502], [8.376, 4.125, 13.911], [0.934, 4.253, 5.924], [2.529, 4.151, 11.743], [4.21, 3.451, 8.716], [7.094, 0.837, 9.575], [7.107, 9.956, 12.617], [1.13, 9.144, 9.011], [8.38, 0.307, 12.218], [0.987, 2.714, 5.302], [4.594, 3.333, 10.275], [1.383, 4.032, 7.453], [1.86, 5.415, 5.29], [4.829, 0.07, 7.578], [1.034, 2.991, 9.96], [7.593, 3.538, 17.064], [2.594, 0.757, 6.375], [7.766, 3.491, 6.37], [8.469, 1.784, 12.897], [0.278, 0.039, 5.495], [2.464, 6.873, 5.761], [5.414, 8.029, 11.914], [0.528, 1.597, 7.684], [0.187, 6.995, 10.553], [1.073, 1.298, 6.154], [2.709, 5.896, 14.526], [10.361, 2.696, 14.78], [0.913, 4.882, 18.664], [2.411, 8.522, 22.363], [0.94, 8.525, 20.969], [6.136, 9.203, 15.097], [8.911, 8.533, 20.762], [2.413, 1.52, 22.362], [2.545, 6.808, 16.35], [10.266, 9.957, 19.108], [5.97, 6.008, 14.463], [1.265, 10.273, 22.783], [2.683, 3.29, 14.764], [2.412, 5.018, 22.36], [10.328, 3.271, 21.247], [4.067, 5.286, 16.656], [7.665, 5.023, 22.347], [3.71, 6.77, 22.733], [5.075, 6.772, 21.257], [2.977, 1.311, 18.641], [3.709, 10.271, 22.738], [3.708, 8.312, 16.595], [6.289, 8.696, 17.668], [2.467, 6.535, 18.417], [8.912, 1.522, 20.765], [1.388, 1.339, 17.547], [0.944, 5.02, 20.964], [5.073, 10.272, 21.26], [4.044, 4.991, 18.636], [8.387, 7.668, 13.792], [4.845, -0.037, 19.155], [5.066, 6.74, 19.137], [3.657, 8.526, 20.777], [5.662, 0.683, 10.096], [5.659, 3.39, 15.519], [5.239, 3.358, 18.901], [4.054, 1.545, 17.011], [6.187, 8.523, 20.964], [5.076, 3.271, 21.256], [7.344, 4.703, 15.456], [10.241, 3.476, 19.15], [6.189, 1.52, 20.97], [8.386, 6.178, 16.335], [10.33, 6.772, 21.246], [4.389, 8.654, 18.483], [8.962, 6.775, 22.715], [6.519, 10.27, 22.782], [7.664, 8.523, 22.348], [8.915, 5.024, 20.762], [9.535, 7.452, 15.396], [1.265, 3.272, 22.784], [8.96, 10.275, 22.725], [3.661, 1.519, 20.776], [10.434, 6.732, 19.116], [0.904, 8.542, 18.606], [2.53, 3.655, 18.785], [7.667, 1.521, 22.353], [10.327, 10.275, 21.25], [3.709, 3.268, 22.732], [6.534, 7.931, 13.681], [1.045, 4.479, 14.798], [6.189, 5.023, 20.962], [6.52, 3.276, 22.778], [1.267, 6.769, 22.778], [0.086, 6.133, 14.371], [8.96, 3.274, 22.718], [4.242, 4.536, 14.657], [3.661, 5.018, 20.776], [5.907, 2.335, 17.216], [0.943, 1.523, 20.968], [6.521, 6.774, 22.776], [8.538, 9.083, 16.324], [4.518, 10.732, 12.233], [2.076, 0.841, 15.304], [9.365, 1.502, 17.904], [2.531, 9.678, 18.586], [6.92, 0.656, 16.805], [10.552, 3.497, 12.421], [0.778, 8.014, 16.576], [7.756, 6.82, 18.813]]}, "run_times": ["melt and quench of 2 cells with the learned potential PET-MAD, 64 runs (152 atoms): 2,449 to 5,325 s each on 4 vCPUs (AMD EPYC, Intel Xeon).", "r²SCAN relaxation, 127 runs (152 atoms): 85 to 1,193 s each on 16 vCPUs (AMD EPYC, Intel Xeon).", "HSE06 single point, 4 runs (152 atoms): 328 to 542 s each on 16 vCPUs (AMD EPYC)."]}